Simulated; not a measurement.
{"step": "AlCl4* → AlCl3* + Cl*", "face": "Al₃Ti(110)", "about": "Part of a network of reactions for the thermal atomic layer deposition of Al3Ti on itself. The slab was cut from the crystal at rev-vdW-DF2's lattice (a = 3.833, c = 8.610 Å), and is 8.1 Å thick, with its lowest 57% of atoms held and Al outermost. In rev-vdW-DF2 it had the lowest surface energy of 23 endings of 9 low-index faces that aren't polar, each in its smallest cell, at chemical potentials midway between those of the film's equilibria with its two neighbouring solids. In rev-vdW-DF2's tests of this slab with Cl, CO and an adatom, a finer k-mesh than the energies' moved an energy of adsorption by up to 0.03 eV (1.9%), a wider cell (where the site was the same) by 0.007 eV (0.5%), and more held layers by 0.07 eV (4.5%), where the percentages are of those energies' mean size.", "method": "Plane-wave PAW DFT in our DFT code. rev-vdW-DF2 made the structures and vibrations, from starts that learned potentials proposed, and r²SCAN+rVV10, optB88-vdW and RPBE are single points on those structures. optB88-vdW is close kin to rev-vdW-DF2, so their agreement shows little, and RPBE has no dispersion, so it binds large fragments too weakly. A star marks what is adsorbed. Each fragment is alone in its cell on a clean face, where a film that grows is crowded and rough. Energies are electronic, with no zero-point energy unless they say so. The slab is Al66Ti18, with its lowest 48 atoms held, in a cell of 1.40 nm² by 25 Å, with a dipole correction. Its k-mesh is 2×2 shifted for structures and 3×3 shifted for energies, which are extrapolated from a Gaussian smearing of 0.2 eV. Each energy had a search for lower electronic states. rev-vdW-DF2's also tested for a magnet, and the other methods have spin only where it found one. Wavenumbers are with the slab held still, so by the reduced mass the stretch of a bond to one of its atoms is too low, by up to about half where that atom is much the lighter. Reactants and products are each at their lowest found, and apart, from runs that aren't among those timed here. For a metal complex that any cycle doses, a whole silane, H2, O2, O3 and N2O, that is only among the forms in which it lands from the gas. Atoms count as bonded within 1.22 times the sum of their covalent radii plus 0.1 Å, and hollows of different stacking aren't told apart.", "search": "The learned potential PET-MAD began 18 scans and 40 guesses with the bonds half made, and refined the lowest, which it also tried at 24 other places. Another learned potential climbed from 32 copies of the lowest tops. DFT tried 1 of the lowest paths, and a lower one may exist. Moves between sites and conformers are taken to be faster than the step. One calculator jumped between all these structures, which is the likely cause of any warning on its trajectory's energy.", "known_errors": ["Against 15 barriers of small molecules on Ru, Rh, Ir and NiAl, derived from measurements (three are those of functionals that match molecular beams, one of them RPBE), the mean absolute error was 0.41 eV (46% of the mean size) in rev-vdW-DF2, 0.50 (55%) in r²SCAN+rVV10, 0.35 (39%) in optB88-vdW and 0.16 (18%) in RPBE. On average rev-vdW-DF2 put the 7 from the gas 0.56 eV (77%) too low, the 5 splittings on the surface 0.29 eV (31%) too low and the 3 recombinations 0.28 eV (22%) too high. In rev-vdW-DF2, 29 differences between them of over 0.2 eV (0.87 on average) were 58% off, and 86% had the right sign. So rev-vdW-DF2 missed our pass mark (0.2 eV and 25%, with differences under 50% off and 85% right in sign). RPBE met it. Trends between faces are barely tested. No measured case had a halogen, a precursor or a large ligand, or was on Mo or a silicide.", "In all 26 whole reactions that were checked against tabulated enthalpies (of metal halides, carbonyls and RuO₄), all four methods put the way from the gaseous precursor to the film too far uphill, by a mean 1.6 to 1.9 eV a molecule (47% to 57% of the mean size). Their spread doesn't show this error, and how it's shared among the steps is unknown.", "A random 162 steps were searched again on PET-MAD alone, about three times as hard and from another seed. In rev-vdW-DF2 its top was over 0.1 eV lower (about 14% of a typical barrier) in 24, and that much higher in 11. Only 10 of the lower ones were converged saddles that lead to the products, and those were at most 0.5 eV lower.", "As a test of the program alone, VASP made r²SCAN+rVV10 single points on the same structures for 1099 steps of smaller fragments without spin. Its barriers differed from our DFT code's by a mean 0.004 eV (0.6% of their mean size), and by at most 0.03."], "outcome": "The top is a saddle that was converged on DFT's forces, with a negative curvature along its mode. DFT relaxations from its two sides gave the structures before and after it. Those could stop at 0.05 eV/Å, so either may be a shelf and no true minimum.", "top_above_the_reactants_eV": {"rev-vdW-DF2": 0.01, "r²SCAN+rVV10": 0.02, "optB88-vdW": 0.01, "RPBE": 0.0, "range": "0.02 eV, of values near zero (0.01 eV without RPBE)"}, "reaction_energy_eV": {"rev-vdW-DF2": -0.32, "r²SCAN+rVV10": -0.36, "optB88-vdW": -0.34, "RPBE": -0.49, "range": "0.17 eV, 45% of their mean size (0.04 eV without RPBE)", "signs": "agree"}, "rates": {"about": "By transition-state theory, at kT/h over the highest in free energy of the top and the two sides, with no tunnelling, diffusion or count of equivalent paths. Where two fragments meet, a constant is per site, and is to be multiplied by both coverages. The adsorbate's atoms vibrate harmonically on a rigid slab, with imaginary modes and those under 50 cm⁻¹ raised to that, which understates the entropy of what is loosely bound.", "°C": [200, 300, 400], "forward": {"rev-vdW-DF2_zero_point_change_to_the_top_eV": 0.0, "rev-vdW-DF2_prefactor_over_the_top_at_300_°C_per_s": "2.0e+12", "log10_rate_constant_per_s": {"rev-vdW-DF2": [12.2, 12.2, 12.2], "r²SCAN+rVV10": [12.1, 12.2, 12.2], "optB88-vdW": [12.2, 12.3, 12.3], "RPBE": [12.3, 12.3, 12.3], "range": [0.2, 0.1, 0.1], "range_without_RPBE": [0.1, 0.1, 0.1]}}, "backward": {"rev-vdW-DF2_zero_point_change_to_the_top_eV": 0.0, "rev-vdW-DF2_prefactor_over_the_top_at_300_°C_per_s": "7.0e+11", "log10_rate_constant_per_s": {"rev-vdW-DF2": [8.3, 8.9, 9.4], "r²SCAN+rVV10": [7.8, 8.5, 9.0], "optB88-vdW": [8.1, 8.8, 9.2], "RPBE": [6.7, 7.6, 8.2], "range": [1.6, 1.3, 1.2], "range_without_RPBE": [0.5, 0.4, 0.4]}}}, "in_rev-vdW-DF2": {"apart": {"AlCl4*": "Al to 4 Al and 1 Ti; Cl to 1 Al (×4)", "AlCl3*": "Al to 4 Al and 1 Ti; Cl to 1 Al (×2)", "Cl*": "Cl to 2 Al"}, "along_the_path": {"before": {"eV_against_the_top_on_the_structures_mesh": -0.02, "parting_Al1–Cl3_Å": 2.42, "bonded": "Al to 4 Al and 1 Ti; Cl to 1 Al (×4)"}, "top": {"eV_against_the_top_on_the_structures_mesh": 0.0, "parting_Al1–Cl3_Å": 2.78, "bonded": "Al to 4 Al and 1 Ti; Cl to 1 Al (×4)"}, "after": {"eV_against_the_top_on_the_structures_mesh": -0.26, "parting_Al1–Cl3_Å": 3.8, "bonded": "Al to 4 Al and 1 Ti; Cl to 1 Al (×3); Cl to 2 Al"}}, "at_the_top": {"bonds_to_the_slab_Å": {"Al1–Ti(s)": [2.73], "Al1–Al(s)": [2.88, 2.9, 2.9, 2.95], "Cl2–Al(s)": [2.43], "Cl3–Al(s)": [2.27], "Cl4–Al(s)": [2.42], "Cl5–Al(s)": [2.33]}, "own_bonds_Å": {"Al1–Cl2": 2.34, "Al1–Cl3": 2.78, "Al1–Cl4": 2.35, "Al1–Cl5": 2.48}, "bader_charge_e": -2.12, "bader_charges_e": {"Al1": 1.26, "Cl2": -0.85, "Cl3": -0.83, "Cl4": -0.85, "Cl5": -0.85}, "work_function_eV": {"clean": 4.3, "with_it": 4.84}, "d_band_centre_of_the_bonded_atoms_when_clean_eV": 1.23, "largest_move_of_a_slab_atom_Å": 0.11, "wavenumbers_cm-1": "57i 52 65 69 126 142 153 158 165 181 194 237 256 305 343", "structure_Å": "Al1 0.00 0.00 1.46; Cl2 -1.59 1.43 2.42; Cl3 -1.83 -1.91 2.31; Cl4 1.39 -1.62 2.44; Cl5 1.60 1.69 2.34; Ti(s) -0.05 -0.03 -1.26; Al(s) -1.45 -2.18 0.09; Al(s) 1.35 2.13 0.07; Al(s) 1.35 -2.17 0.09; Al(s) -1.46 2.10 0.09"}}, "run_times": ["a search for a fragment's poses with the learned potential PET-MAD (89 atoms): 402 s on 16 vCPUs (AMD EPYC).", "a search for a step's saddles with the learned potential PET-MAD (89 atoms): 1,084 s on 16 vCPUs (AMD EPYC).", "rev-vdW-DF2 search for a saddle and its ends in our DFT code, with the learned potential PET-MAD choosing the steps (89 atoms): 211 s on 16 vCPUs (AMD EPYC).", "rev-vdW-DF2 relaxation of a slab in our DFT code (84 atoms): 22 s on 16 vCPUs (AMD EPYC).", "rev-vdW-DF2 single point on a slab in our DFT code, with a search for lower electronic states, 3 runs (84 to 89 atoms): 16 to 228 s each on 16 vCPUs (AMD EPYC).", "r²SCAN+rVV10 single point on a slab in our DFT code, with a search for lower electronic states, 2 runs (84 to 89 atoms): 87 to 95 s each on 16 vCPUs (AMD EPYC).", "optB88-vdW single point on a slab in our DFT code, with a search for lower electronic states, 2 runs (84 to 89 atoms): 23 to 33 s each on 16 vCPUs (AMD EPYC).", "RPBE single point on a slab in our DFT code, with a search for lower electronic states, 2 runs (84 to 89 atoms): 21 to 33 s each on 16 vCPUs (AMD EPYC).", "searches for saddles and their ends with a learned potential, and not DFT (89 atoms): 28 s on one shared H100.", "rev-vdW-DF2 force constants of an adsorbate by finite differences in our DFT code (89 atoms): 1,127 s on 16 vCPUs (Intel Xeon)."]}